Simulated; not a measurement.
{"formula": "NbPt3", "space_group": "P2_1/m", "property": "relaxed structure and ground state", "method": {"name": "PBE+D3", "program": "dft", "in_general": "The crystal is relaxed with density functional theory in a plane-wave PAW code, using PBE+D3, with spin. That is PBE, a GGA functional, with the D3(BJ) correction for dispersion forces. DFT starts from a learned potential's guess (PET-MAD or PET-OMat) where that lies near the starting structure, and from the starting structure too where the guess goes far. A few collinear magnetic orders are tried wherever a moment survives, and the relaxation keeps the starting symmetry unless such an order lowers it. All this is at 0 K, for perfectly ordered crystals, without zero-point energy, spin–orbit coupling or a Hubbard U."}, "structure": {"cell": {"a": 4.877, "b": 5.546, "c": 9.297, "beta": 100.69}, "sites": [["Nb", "2e", 0.1201, 0.25, 0.3775], ["Nb", "2e", 0.2879, 0.25, 0.8728], ["Pt", "2e", 0.7076, 0.25, 0.1279], ["Pt", "2e", 0.8903, 0.25, 0.6243], ["Pt", "4f", 0.2082, 0.0014, 0.123], ["Pt", "4f", 0.3808, 0.5009, 0.6259]], "relaxed_in": "PBE+D3", "starting_structure": "a calculated one from the Materials Project", "before_relaxation": {"space_group": "P2_1/m", "cell": {"a": 4.908, "b": 5.582, "c": 9.37, "beta": 100.65}, "sites": [["Nb", "2e", 0.1201, 0.25, 0.3779], ["Nb", "2e", 0.2867, 0.25, 0.8724], ["Pt", "2e", 0.7069, 0.25, 0.1278], ["Pt", "2e", 0.8907, 0.25, 0.6246], ["Pt", "4f", 0.2083, 0.0016, 0.1228], ["Pt", "4f", 0.3809, 0.5009, 0.6259]]}}, "values": {"volume_Å3_per_atom": 15.45, "density_g_per_cm3": 18.23, "formation_energy_eV_per_atom": -0.685, "band_gap_eV": 0.0, "magnetic_order": "none"}, "notes_on_the_results": {"notes": ["Relaxed NbPt₃: space group P2_1/m, 16 atoms in the primitive cell, 15.45 Å³ per atom, 18.23 g/cm³", "Neighbours: Nb1 has 12 Pt at 2.73 to 2.84 Å [anticuboctahedron]. Nb2 has 12 Pt at 2.73 to 2.83 Å [cuboctahedron]. Pt1 has 4 Nb (3 at 2.77 and 1 at 2.83 Å) and 8 Pt (2 at 2.77, 2 at 2.79 and 4 at 2.81 Å) [cuboctahedron]. Pt2 has 4 Nb (2 at 2.73 and 2 at 2.77 Å) and 8 Pt (2 at 2.77, 2 at 2.82 and 4 at 2.85 Å) [anticuboctahedron]. Pt3 has 8 Pt at 2.76 to 2.85 Å and 4 Nb at 2.79 to 2.84 Å [cuboctahedron]. Pt4 has 8 Pt at 2.76 to 2.85 Å and 4 Nb (2 at 2.79 and 2 at 2.80 Å) [anticuboctahedron]. The shortest Nb–Nb distance is 3.90 Å.", "Formation energy: −0.685 eV per atom, from bcc Nb (space group Im-3m) and fcc Pt (space group Fm-3m).", "Magnetism: no moments. No lower state came from starting with parallel or opposed spins.", "Band gap (PBE+D3): none, so it is a metal. The density of states at the Fermi level, averaged over about 0.1 eV, is 0.45 per eV per atom."]}, "run_times": {"this_calculation": ["PBE+D3 single point, 4 runs (16 atoms): from 11 s (140 k-points, light settings) to 12 s (168 k-points, light settings) on 4 vCPUs (AMD EPYC), summing to 46 s.", "PBE+D3 single point, 9 runs: from 8 s to 32 s (both of those: 16 atoms, 140 k-points, spin-polarised, light settings) on 16 vCPUs (AMD EPYC), summing to 2.5 min.", "PBE+D3 relaxation (16 atoms, 168 k-points, 6 steps): 17 s on 16 vCPUs (Intel Xeon).", "PBE+D3 single point with band energies (16 atoms, 192 k-points, bands at 261 k-points): 28 s on 16 vCPUs (Intel Xeon).", "s-dftd3, D3 dispersion energies at several volumes (16 atoms): 1 s on 4 vCPUs (AMD EPYC).", "Together these used 56 vCPU-minutes."]}}